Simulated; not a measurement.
{"formula": "LaZrIn2", "space_group": "P4/mmm", "property": "electric field gradients and quadrupole couplings", "method": {"name": "r²SCAN", "program": "dft", "known_error": "In our tests on 74 crystals, 83 quadrupole couplings of various elements lay typically 10% from the measured ones, and within 25% four times in five, though small ones can be far off."}, "notes": ["The gradients are for atoms at rest. Vzz is the tensor's principal value of largest size. A coupling is the size of eQVzz/h, for the isotope's tabulated quadrupole moment Q (Stone, IAEA, INDC(NDS)-0833, 2021).", "Spin–orbit coupling is left out, which can move the gradients at and beside In. In our tests it moved some heavy elements' by next to nothing, and Bi's in Bi₂Se₃ by over half."], "caution": "Some of these results are doubtful; see the notes after them.", "values": {"sites": {"La": {"Vzz_1e21_V_per_m2": -11.6, "asymmetry": 0.0, "isotope": "139La", "quadrupole_coupling_size_MHz": 57.9, "highest_NQR_line_MHz": 12.4}, "Zr": {"Vzz_1e21_V_per_m2": 4.72, "asymmetry": 0.0, "isotope": "91Zr", "quadrupole_coupling_size_MHz": 20.1, "highest_NQR_line_MHz": 6.02}, "In": {"Vzz_1e21_V_per_m2": -12.7, "asymmetry": 0.0, "Vzz_axis": "along c", "isotope": "115In", "quadrupole_coupling_size_MHz": 238, "highest_NQR_line_MHz": 39.6}}}, "structure": {"cell": {"a": 3.34, "c": 9.107}, "sites": [["La", "1a", 0, 0, 0], ["Zr", "1b", 0, 0, 0.5], ["In", "2h", 0.5, 0.5, 0.2732]], "relaxed_in": "r²SCAN", "starting_structure": "a calculated one from the Alexandria database"}, "ground_state": {"method": "r²SCAN", "program": "dft", "energy_above_hull_meV_per_atom": 77, "magnetic_order": "none"}, "notes_on_the_results": {"notes": ["By Löwdin's projections, In's p orbital along the axis of Vzz holds 0.86 electrons, and the two across it 0.70 each on average. These counts move charge from anions to cations, so they compare only between sites with like neighbours, and to about 0.03 electron. In our tests an imbalance of under 0.2 electron followed the gradient poorly.", "At La and Zr, a coarser mesh of k-points may change the gradient by up to a quarter, or by 0.04 × 10²¹ V/m² where it is small."]}, "run_times": {"this_property": ["r²SCAN single point with electric field gradients (4 atoms, 10,000 k-points): 17 s on 16 vCPUs (Intel Xeon).", "r²SCAN single point with electric field gradients (4 atoms, 3,888 k-points): 26 s on 4 vCPUs (Intel Xeon).", "r²SCAN single point (4 atoms, 2,312 k-points): 26 s on 4 vCPUs (Intel Xeon).", "Together these used 8.0 vCPU-minutes."]}}